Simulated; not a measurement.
{"formula": "Ba4ZnGa", "space_group": "P4/mmm", "property": "optical response and colour of a metal", "method": {"name": "r²SCAN+rVV10", "program": "dft", "known_error": "In our tests on 21 metals, its reflectance near 633 nm missed the measured one by 4 percentage points in the median, but by 19 to 28 in copper, TiN and AuAl₂, and in an earlier test by 38 in VN."}, "notes": ["The spectrum is that of independent particles, without local fields or spin–orbit coupling. The free electrons' damping isn't calculated, but taken as 0.1 eV. The transitions between bands are smeared by 0.1 eV, and their lifetimes, which would smooth peaks and dips, are left out.", "A reflectance is a flat surface's at normal incidence, and the colour is that of its mirror reflection in daylight. They and ε are means over polarisations. The film is free-standing and has that mean ε, and the sunlight is AM1.5G. The sphere is far smaller than the wavelength, and a value for a range is a mean over photon energy. The dip is the lowest clear local minimum from 390 to 750 nm, and its place is only rough.", "These are the figures of the magnetic order that is given, and can change much with that order. The plasma energy and colour can be far off if the moments are false. Local fields would change ε most for light polarised perpendicular to its layers.", "The lowest plasmon is taken as the first energy at which ε₁ rises through zero with an ε₂ under 2, or under 5 if that zero is sharp. The strongest peak of energy loss can lie far higher. Over 8 eV ε₁ often grazes zero, so the plasmon can be many eV wide, and another zero could have counted. Its energy hasn't been tested against measurement."], "caution": "The crystal's structure or ground state is in some doubt; see the notes after the results.", "structure": {"cell": {"a": 4.111, "c": 15.169}, "sites": [["Ba", "2g", 0, 0, 0.3765], ["Ba", "2h", 0.5, 0.5, 0.125], ["Zn", "1a", 0, 0, 0], ["Ga", "1d", 0.5, 0.5, 0.5]], "relaxed_in": "r²SCAN+rVV10", "starting_structure": "a calculated one from the Alexandria database"}, "values": {"unscreened_plasma_energy_of_free_electrons_eV": 2.89, "least_unscreened_plasma_energy_over_polarisations_eV": 1.35, "polarisation_of_plasmon_and_onset": "across c", "lowest_plasmon_eV": 8.34, "interband_onset_eV": null, "reflectance_percent": {"450 nm": 44, "550 nm": 56, "633 nm": 55, "650 nm": 54}, "permittivity_at_633_nm": {"ε1": -4.5, "ε2": 12}, "dip_in_reflectance": {"wavelength_nm": 690, "reflectance_percent": 54}, "interband_ε2": {"0.5 eV": 49, "0.75 eV": 31, "1 eV": 25, "1.25 eV": 20, "1.5 eV": 14, "2 eV": 11, "3 eV": 5.3, "5 eV": 2.8}, "plasmonic_quality_−ε1/ε2_at_633_nm": 0.39, "colour_CIELAB": {"L*": 79, "a*": -1, "b*": 10, "C*": 10}, "sunlight_absorbed_by_an_opaque_piece_percent": 43, "daylight_through_a_10_nm_film_percent": 44, "width_of_hyperbolic_range_eV": 0.0, "absorption_of_a_small_sphere_in_water_um2_per_um3": {"400 to 700 nm": 36, "700 to 1350 nm": 8.4}, "mean_interband_ε2_from_800_to_2500_nm": 26}, "ground_state": {"method": "r²SCAN+rVV10", "program": "dft", "energy_above_hull_meV_per_atom": 6, "magnetic_order": "ferromagnetic", "kind_of_order_is_decided_in_this_method": false}, "notes_on_the_results": {"notes": ["The free electrons' plasma energy is 2.89 eV (3.4 across c and 1.4 along c). The plasmon is given for light polarised across c, where the crystal conducts best. With the transitions between bands, the lowest plasmon lies at 8.34 eV, where that polarisation's ε₁ rises through zero and ε₂, with the free electrons' part, is 0.61. By axis, the lowest plasmons are: none under 8 eV across c and 7.92 eV (a zero at 3.79 eV is too damped) along c.", "For light polarised across c, the ε₂ of the transitions between bands is already over 1 at 0.3 eV, the lowest energy that is looked at, so no onset is given. A clear window, in which it stays under 1 just above the plasmon, is looked for only where the plasmon lies under 5 eV.", "At 633 nm, depending on the polarisation, it reflects 58% across c and 49% along c, a contrast of 10 points by the unrounded values.", "The absorption of a small sphere of it in water has no strong, clear peak between 0.5 and 5 eV, but rises to 144 μm² per μm³ by 5 eV. The sphere's plasmon needs ε₁ near −3.5 and a small ε₂.", "From 0.3 eV, the lowest energy that is looked at, to 1.00 eV, ε₁ is negative for one polarisation and positive for another, and that is the widest of several such stretches. But to count as hyperbolic it has to be larger in size than ε₂ in both, and no such range is 0.05 eV wide. Within that stretch it comes nearest at 0.32 eV, where ε is −76 + 93i across c and 32 + 57i along c.", "The remaining notes are on the crystal's structure and ground state.", "The magnetic order is undecided, since the lowest states are too close to rank with confidence. DFT often gives a metal weak moments that the real one lacks, so this one's may not be real."]}, "run_times": {"this_property": ["r²SCAN+rVV10 single point with independent-particle optics (6 atoms, 400 k-points, 121 bands, k·p interpolation between the k-points, spin-polarised): 59 s on 16 vCPUs (AMD EPYC)."]}}